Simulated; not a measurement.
{"formula": "Pd2Au3Zn4", "space_group": "C2/m", "property": "optical response and colour of a metal", "method": {"name": "r²SCAN", "program": "dft", "known_error": "In our tests on 21 metals, its reflectance near 633 nm missed the measured one by 4 percentage points in the median, but by 19 to 28 in copper, TiN and AuAl₂, and in an earlier test by 38 in VN."}, "notes": ["The spectrum is that of independent particles, without local fields or spin–orbit coupling. The free electrons' damping isn't calculated, but taken as 0.1 eV. The transitions between bands are smeared by 0.1 eV, and their lifetimes, which would smooth peaks and dips, are left out.", "A reflectance is a flat surface's at normal incidence, and the colour is that of its mirror reflection in daylight. They and ε are means over polarisations. The film is free-standing and has that mean ε, and the sunlight is AM1.5G. The sphere is far smaller than the wavelength, and a value for a range is a mean over photon energy. The dip is the lowest clear local minimum from 390 to 750 nm, and its place is only rough.", "r²SCAN puts the filled d bands of Au too high, so any transitions from them begin too low, in a true metal by some tenths of an eV.", "The lowest plasmon is taken as the first energy at which ε₁ rises through zero with an ε₂ under 2, or under 5 if that zero is sharp."], "values": {"unscreened_plasma_energy_of_free_electrons_eV": 7.35, "least_unscreened_plasma_energy_over_polarisations_eV": 6.37, "polarisation_of_plasmon_and_onset": "in the direction in which the crystal conducts best", "lowest_plasmon_eV": null, "interband_onset_eV": null, "reflectance_percent": {"450 nm": 43, "550 nm": 74, "633 nm": 78, "650 nm": 78}, "permittivity_at_633_nm": {"ε1": -15, "ε2": 10}, "dip_in_reflectance": {"wavelength_nm": 400, "reflectance_percent": 39}, "interband_ε2": {"0.5 eV": 49, "0.75 eV": 31, "1 eV": 25, "1.25 eV": 17, "1.5 eV": 14, "2 eV": 8.9, "3 eV": 7.3, "5 eV": 5.5}, "plasmonic_quality_−ε1/ε2_at_633_nm": 1.5, "colour_CIELAB": {"L*": 88, "a*": -3, "b*": 26, "C*": 26}, "sunlight_absorbed_by_an_opaque_piece_percent": 26, "daylight_through_a_10_nm_film_percent": 43, "width_of_hyperbolic_range_eV": 0.0, "absorption_of_a_small_sphere_in_water_um2_per_um3": {"400 to 700 nm": 29, "700 to 1350 nm": 3.0}, "mean_interband_ε2_from_800_to_2500_nm": 25}, "structure": {"cell": {"a": 8.265, "b": 4.02, "c": 8.337, "beta": 100.81}, "sites": [["Pd", "4i", 0.3354, 0, 0.7899], ["Au", "2a", 0, 0, 0], ["Au", "4i", 0.3341, 0, 0.4247], ["Zn", "4i", 0.0071, 0, 0.3318], ["Zn", "4i", 0.3335, 0, 0.1084]], "relaxed_in": "r²SCAN", "starting_structure": "a calculated one from the Alexandria database"}, "ground_state": {"method": "r²SCAN", "program": "dft", "energy_above_hull_meV_per_atom": 7, "magnetic_order": "none"}, "notes_on_the_results": {"notes": ["The free electrons' plasma energy is 7.35 eV (8.4 at 14° from a, 7.1 along b and 6.4 at 25° from c). The plasmon is given for light polarised in the direction in which the crystal conducts best. That polarisation's ε₁ first rises through zero at 8.05 eV, but with an ε₂ of 3.2 that is too damped to count as a plasmon. With such a loss a zero counts only if its width is under a fifth of its energy, and this one's width is more than that energy. That polarisation has no plasmon up to 24 eV.", "Up to 8 eV, the mean ε₂ of the transitions between bands has a local peak of 9.2 at 3.6 eV. For light polarised in the direction in which the crystal conducts best, the ε₂ of the transitions between bands is already over 1 at 0.3 eV, the lowest energy that is looked at, so no onset is given.", "At 633 nm, by axis, ε is −17 + 4.7i at 19° from a, −15 + 13i along b and −13 + 14i at 30° from c. Depending on the polarisation, the reflectance runs from 71 to 89%, a contrast of 17 points by the unrounded values.", "Between 0.5 and 5 eV, a small sphere of it in water absorbs with its most prominent peak at 2.56 eV, where its cross-section for each volume is 47 μm² per μm³ and ε is −4.4 + 4.9i for the polarisation that absorbs most. By 5 eV that cross-section has risen further, to 83. The sphere's plasmon needs ε₁ near −3.5 and a small ε₂.", "From 3.00 eV to 3.71 eV, ε₁ is negative for one polarisation and positive for another, and that is the widest of several such stretches. But to count as hyperbolic it has to be larger in size than ε₂ in both, and no such range is 0.05 eV wide. Within that stretch it comes nearest at 3.43 eV, where ε is −0.88 + 8.9i at 18° from a and 0.88 + 9.1i at 29° from c."]}, "run_times": {"this_property": ["r²SCAN single point with independent-particle optics (9 atoms, 484 k-points, 124 bands, k·p interpolation between the k-points): 2.6 min on 4 vCPUs (AMD EPYC)."]}}